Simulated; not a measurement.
{"material": "Al₀.₇₅Ga₀.₂₅N/Al₀.₈₇₅Ga₀.₁₂₅N on AlN(0001)", "family": "junctions of wurtzite nitrides and oxides", "design": {"substrate": "AlN", "face": "0001", "first": "Al0.75Ga0.25N", "second": "Al0.875Ga0.125N"}, "junction": "Al₀.₇₅Ga₀.₂₅N/Al₀.₈₇₅Ga₀.₁₂₅N on AlN(0001)", "substrate": "AlN", "face": "0001", "method": "VASP. Each layer is strained to the substrate's lattice and relaxed in r²SCAN+rVV10. Its band edges are HSE06's, plus the shift that spin–orbit coupling gives the valence edge in r²SCAN. A superlattice of the two, relaxed in r²SCAN, lines them up. An alloy's conduction edge is the centre of its lowest unfolded valley.", "check_against_measurements": {"summary": "Against ten measured wurtzite junctions, all with GaN or ZnO as one side, changes in the barrier for holes were worse than predicting none. That comes from ScAlN on GaN, which missed a second-hand value (Jin et al., 2020, as quoted by Lonergan et al., 2026) by 0.79 eV. Our DFT code gives the same barrier within 0.01, and the cause is unchecked. Scandium was left out of these rules after that was seen. The other nine missed by 0.07 on average, where their measured barriers average only 0.11 and none is over 0.25, so they miss the bar too. Of four barriers for electrons, two came out at about half the measured value, and one at over twice it. Larger barriers are unchecked, and the gaps weren't scored.", "properties": {"barrier for electrons": {"bar": "missed, with only four measured junctions against the six needed, which were 0.18 eV off on barriers that average 0.33", "least_change_taken_as_resolved": "0.35 eV"}, "barrier for holes": {"bar": "missed, with an error in a change of 0.25 eV, or 0.09 without one junction with scandium, where predicting no change has 0.17 and the bar is half of that", "least_change_taken_as_resolved": "0.35 eV"}}, "failed": {"barrier for holes, counting one junction with scandium, which was then left out of the family": "an error in a change of 0.25 eV, against a bar of 0.09 and 0.17 for predicting no change"}}, "limits": "The atoms are at rest and the interfaces abrupt. Each layer is taken as coherent and uniform, whether or not it could be grown so. This method's gaps are mostly too small, by up to about 0.3 eV in cubic III–V compounds, 0.5 in cubic II–VI ones and 0.9 in ZnO, so it can close a narrow gap that is really open. On this polar face the layers' polarisation gives them fields. The barriers are the steps at the interfaces, without those. An alloy's small cell can split its top valence bands without any strain, which lifts its valence edge. The small cell also mixes the valleys, so the conduction edge can lie 0.3 eV above the cell's lowest level, and is then uncertain by about 0.1. The line-up is the mean over two cuts of the alloy's cell, of which the first is shown.", "definition": "A barrier is the step in energy that a carrier meets in passing from the first layer into the second, as the mean of the superlattice's two interfaces. For electrons it is the second layer's conduction edge less the first's, and for holes the first layer's valence edge less the second's.", "barriers_eV": {"HSE06": {"electrons": 0.21, "holes": 0.073}, "HSE06 with spin–orbit coupling": {"electrons": 0.21, "holes": 0.075}}, "alignment_as_calculated": "of type I, with both carriers in the first layer, though its smaller barrier is near enough to zero for the method's error to change the type", "fields_along_0001_in_the_superlattices_layers_MV_per_cm": [-1.2, 0.8], "first_layer": {"material": "Al0.75Ga0.25N", "cell": "one special quasirandom structure of 32 atoms", "unstrained_a_by_Vegards_law_A": 3.122, "mean_strain_in_plane_percent": -0.64, "strain_along_growth_axis_percent": 0.47, "mean_tensile_stress_in_plane_GPa": -2.9, "mean_bond_lengths_A": {"Al–N": 1.885, "Ga–N": 1.936}, "band_gap_eV": {"HSE06": 5.045, "HSE06 with spin–orbit coupling": 5.042}, "HSE06_valleys_above_conduction_edge_eV": {"Γ": [0.0], "U": [1.04, 1.05, 1.03], "K": [1.27], "M": [1.9, 1.92, 1.9]}, "r2SCAN_splitting_of_top_two_valence_bands_by_strain_and_the_cells_low_symmetry_eV": 0.013, "structure_before_relaxing": {"cell_A": [[6.204, 0.0, 0.0], [-3.102, 5.373, 0.0], [0.0, 0.0, 10.085]], "symbols": ["Al", "N", "Al", "N", "Al", "N", "Ga", "N", "Al", "N", "Ga", "N", "Al", "N", "Al", "N", "Al", "N", "Al", "N", "Al", "N", "Ga", "N", "Al", "N", "Al", "N", "Ga", "N", "Al", "N"], "positions_A": [[-0.0, 1.791, 1.261], [-0.0, 1.791, 3.152], [1.551, 0.895, 3.782], [1.551, 0.895, 0.63], [-0.0, 1.791, 6.303], [-0.0, 1.791, 8.194], [1.551, 0.895, 8.824], [1.551, 0.895, 5.673], [-1.551, 4.477, 1.261], [-1.551, 4.477, 3.152], [-0.0, 3.582, 3.782], [-0.0, 3.582, 0.63], [-1.551, 4.477, 6.303], [-1.551, 4.477, 8.194], [-0.0, 3.582, 8.824], [-0.0, 3.582, 5.673], [3.102, 1.791, 1.261], [3.102, 1.791, 3.152], [4.653, 0.895, 3.782], [4.653, 0.895, 0.63], [3.102, 1.791, 6.303], [3.102, 1.791, 8.194], [4.653, 0.895, 8.824], [4.653, 0.895, 5.673], [1.551, 4.477, 1.261], [1.551, 4.477, 3.152], [3.102, 3.582, 3.782], [3.102, 3.582, 0.63], [1.551, 4.477, 6.303], [1.551, 4.477, 8.194], [3.102, 3.582, 8.824], [3.102, 3.582, 5.673]]}, "structure_after_relaxing": {"cell_A": [[6.204, 0.0, 0.0], [-3.102, 5.373, 0.0], [0.0, 0.0, 10.094]], "symbols": ["Al", "N", "Al", "N", "Al", "N", "Ga", "N", "Al", "N", "Ga", "N", "Al", "N", "Al", "N", "Al", "N", "Al", "N", "Al", "N", "Ga", "N", "Al", "N", "Al", "N", "Ga", "N", "Al", "N"], "positions_A": [[0.001, 1.794, 1.264], [0.003, 1.752, 3.15], [1.551, 0.893, 3.774], [1.554, 0.898, 0.689], [0.001, 1.785, 6.287], [-0.001, 1.828, 8.176], [1.553, 0.898, 8.829], [1.551, 0.891, 5.681], [-1.554, 4.474, 1.252], [-1.586, 4.497, 3.14], [-0.002, 3.583, 3.773], [-0.003, 3.579, 0.644], [-1.557, 4.478, 6.299], [-1.554, 4.439, 8.198], [-0.007, 3.58, 8.833], [-0.033, 3.565, 5.714], [3.1, 1.797, 1.276], [3.099, 1.792, 3.172], [4.653, 0.896, 3.762], [4.65, 0.9, 0.701], [3.102, 1.793, 6.272], [3.102, 1.832, 8.163], [4.65, 0.906, 8.843], [4.654, 0.93, 5.659], [1.553, 4.471, 1.249], [1.585, 4.493, 3.144], [3.104, 3.582, 3.765], [3.105, 3.576, 0.64], [1.559, 4.478, 6.307], [1.553, 4.441, 8.259], [3.108, 3.578, 8.835], [3.137, 3.566, 5.654]]}}, "second_layer": {"material": "Al0.875Ga0.125N", "cell": "one special quasirandom structure of 32 atoms", "unstrained_a_by_Vegards_law_A": 3.112, "mean_strain_in_plane_percent": -0.32, "strain_along_growth_axis_percent": 0.25, "mean_tensile_stress_in_plane_GPa": -1.5, "mean_bond_lengths_A": {"Al–N": 1.886, "Ga–N": 1.937}, "band_gap_eV": {"HSE06": 5.328, "HSE06 with spin–orbit coupling": 5.327}, "HSE06_valleys_above_conduction_edge_eV": {"Γ": [0.0], "U": [0.86, 0.86, 0.86], "K": [1.01], "M": [1.7, 1.74, 1.7]}, "r2SCAN_splitting_of_top_two_valence_bands_by_strain_and_the_cells_low_symmetry_eV": 0.08, "structure_before_relaxing": {"cell_A": [[6.204, 0.0, 0.0], [-3.102, 5.373, 0.0], [0.0, 0.0, 10.011]], "symbols": ["Al", "N", "Al", "N", "Al", "N", "Al", "N", "Al", "N", "Al", "N", "Al", "N", "Al", "N", "Al", "N", "Al", "N", "Al", "N", "Ga", "N", "Al", "N", "Al", "N", "Ga", "N", "Al", "N"], "positions_A": [[-0.0, 1.791, 1.251], [-0.0, 1.791, 3.129], [1.551, 0.895, 3.754], [1.551, 0.895, 0.626], [-0.0, 1.791, 6.257], [-0.0, 1.791, 8.134], [1.551, 0.895, 8.76], [1.551, 0.895, 5.631], [-1.551, 4.477, 1.251], [-1.551, 4.477, 3.129], [-0.0, 3.582, 3.754], [-0.0, 3.582, 0.626], [-1.551, 4.477, 6.257], [-1.551, 4.477, 8.134], [-0.0, 3.582, 8.76], [-0.0, 3.582, 5.631], [3.102, 1.791, 1.251], [3.102, 1.791, 3.129], [4.653, 0.895, 3.754], [4.653, 0.895, 0.626], [3.102, 1.791, 6.257], [3.102, 1.791, 8.134], [4.653, 0.895, 8.76], [4.653, 0.895, 5.631], [1.551, 4.477, 1.251], [1.551, 4.477, 3.129], [3.102, 3.582, 3.754], [3.102, 3.582, 0.626], [1.551, 4.477, 6.257], [1.551, 4.477, 8.134], [3.102, 3.582, 8.76], [3.102, 3.582, 5.631]]}, "structure_after_relaxing": {"cell_A": [[6.204, 0.0, 0.0], [-3.102, 5.373, 0.0], [0.0, 0.0, 10.017]], "symbols": ["Al", "N", "Al", "N", "Al", "N", "Al", "N", "Al", "N", "Al", "N", "Al", "N", "Al", "N", "Al", "N", "Al", "N", "Al", "N", "Ga", "N", "Al", "N", "Al", "N", "Ga", "N", "Al", "N"], "positions_A": [[0.008, 1.793, 1.251], [0.006, 1.791, 3.143], [1.551, 0.893, 3.743], [1.551, 0.896, 0.635], [0.003, 1.792, 6.236], [0.034, 1.812, 8.132], [1.551, 0.895, 8.751], [1.551, 0.892, 5.644], [-1.551, 4.479, 1.239], [-1.551, 4.481, 3.133], [-0.004, 3.581, 3.732], [-0.002, 3.58, 0.645], [-1.551, 4.478, 6.247], [-1.551, 4.477, 8.154], [-0.007, 3.579, 8.763], [-0.037, 3.564, 5.622], [3.094, 1.793, 1.251], [3.096, 1.791, 3.143], [4.653, 0.898, 3.729], [4.653, 0.898, 0.707], [3.099, 1.792, 6.236], [3.068, 1.812, 8.132], [4.653, 0.904, 8.773], [4.653, 0.935, 5.626], [1.551, 4.47, 1.249], [1.551, 4.474, 3.148], [3.106, 3.581, 3.732], [3.104, 3.58, 0.645], [1.551, 4.475, 6.242], [1.551, 4.44, 8.191], [3.109, 3.579, 8.763], [3.139, 3.564, 5.622]]}}, "superlattice_before_relaxing": {"cell_A": [[6.204, 0.0, 0.0], [-3.102, 5.373, 0.0], [0.0, 0.0, 30.166]], "symbols": ["Al", "N", "Al", "N", "Al", "N", "Ga", "N", "Al", "N", "Ga", "N", "Al", "N", "Al", "N", "Al", "N", "Al", "N", "Al", "N", "Ga", "N", "Al", "N", "Al", "N", "Ga", "N", "Al", "N", "Al", "N", "Al", "N", "Al", "N", "Ga", "N", "Al", "N", "Al", "N", "Al", "N", "Al", "N", "Al", "N", "Al", "N", "Al", "N", "Al", "N", "Al", "N", "Al", "N", "Al", "N", "Al", "N", "Al", "N", "Al", "N", "Al", "N", "Ga", "N", "Al", "N", "Al", "N", "Ga", "N", "Al", "N", "Al", "N", "Al", "N", "Al", "N", "Al", "N", "Al", "N", "Al", "N", "Al", "N", "Al", "N"], "positions_A": [[0.001, 1.794, 1.264], [0.003, 1.752, 3.15], [1.551, 0.893, 3.774], [1.554, 0.898, 0.689], [0.001, 1.785, 6.287], [-0.001, 1.828, 8.176], [1.553, 0.898, 8.829], [1.551, 0.891, 5.681], [-1.554, 4.474, 1.252], [-1.586, 4.497, 3.14], [-0.002, 3.583, 3.773], [-0.003, 3.579, 0.644], [-1.557, 4.478, 6.299], [-1.554, 4.439, 8.198], [-0.007, 3.58, 8.833], [-0.033, 3.565, 5.714], [3.1, 1.797, 1.276], [3.099, 1.792, 3.172], [4.653, 0.896, 3.762], [4.65, 0.9, 0.701], [3.102, 1.793, 6.272], [3.102, 1.832, 8.163], [4.65, 0.906, 8.843], [4.654, 0.93, 5.659], [1.553, 4.471, 1.249], [1.585, 4.493, 3.144], [3.104, 3.582, 3.765], [3.105, 3.576, 0.64], [1.559, 4.478, 6.307], [1.553, 4.441, 8.259], [3.108, 3.578, 8.835], [3.137, 3.566, 5.654], [0.001, 1.794, 11.358], [0.003, 1.752, 13.244], [1.551, 0.893, 13.867], [1.554, 0.898, 10.783], [-1.554, 4.474, 11.345], [-1.586, 4.497, 13.233], [-0.002, 3.583, 13.866], [-0.003, 3.579, 10.738], [3.1, 1.797, 11.369], [3.099, 1.792, 13.266], [4.653, 0.896, 13.856], [4.65, 0.9, 10.794], [1.553, 4.471, 11.342], [1.585, 4.493, 13.237], [3.104, 3.582, 13.859], [3.105, 3.576, 10.734], [0.008, 1.793, 16.392], [0.006, 1.791, 18.284], [1.551, 0.893, 18.884], [1.551, 0.896, 15.775], [0.003, 1.792, 21.376], [0.034, 1.812, 23.272], [1.551, 0.895, 23.891], [1.551, 0.892, 20.784], [-1.551, 4.479, 16.379], [-1.551, 4.481, 18.274], [-0.004, 3.581, 18.873], [-0.002, 3.58, 15.785], [-1.551, 4.478, 21.388], [-1.551, 4.477, 23.294], [-0.007, 3.579, 23.904], [-0.037, 3.564, 20.762], [3.094, 1.793, 16.392], [3.096, 1.791, 18.284], [4.653, 0.898, 18.869], [4.653, 0.898, 15.847], [3.099, 1.792, 21.376], [3.068, 1.812, 23.272], [4.653, 0.904, 23.913], [4.653, 0.935, 20.766], [1.551, 4.47, 16.389], [1.551, 4.474, 18.288], [3.106, 3.581, 18.873], [3.104, 3.58, 15.785], [1.551, 4.475, 21.383], [1.551, 4.44, 23.332], [3.109, 3.579, 23.904], [3.139, 3.564, 20.762], [0.008, 1.793, 26.409], [0.006, 1.791, 28.301], [1.551, 0.893, 28.901], [1.551, 0.896, 25.792], [-1.551, 4.479, 26.397], [-1.551, 4.481, 28.291], [-0.004, 3.581, 28.89], [-0.002, 3.58, 25.802], [3.094, 1.793, 26.409], [3.096, 1.791, 28.301], [4.653, 0.898, 28.887], [4.653, 0.898, 25.864], [1.551, 4.47, 26.406], [1.551, 4.474, 28.305], [3.106, 3.581, 28.89], [3.104, 3.58, 25.802]]}, "superlattice_after_relaxing": {"cell_A": [[6.204, 0.0, 0.0], [-3.102, 5.373, 0.0], [0.0, 0.0, 30.166]], "symbols": ["Al", "N", "Al", "N", "Al", "N", "Ga", "N", "Al", "N", "Ga", "N", "Al", "N", "Al", "N", "Al", "N", "Al", "N", "Al", "N", "Ga", "N", "Al", "N", "Al", "N", "Ga", "N", "Al", "N", "Al", "N", "Al", "N", "Al", "N", "Ga", "N", "Al", "N", "Al", "N", "Al", "N", "Al", "N", "Al", "N", "Al", "N", "Al", "N", "Al", "N", "Al", "N", "Al", "N", "Al", "N", "Al", "N", "Al", "N", "Al", "N", "Al", "N", "Ga", "N", "Al", "N", "Al", "N", "Ga", "N", "Al", "N", "Al", "N", "Al", "N", "Al", "N", "Al", "N", "Al", "N", "Al", "N", "Al", "N", "Al", "N"], "positions_A": [[0.0, 1.786, 1.238], [0.002, 1.749, 3.131], [1.552, 0.894, 3.758], [1.553, 0.896, 0.641], [0.001, 1.786, 6.277], [-0.0, 1.829, 8.171], [1.553, 0.897, 8.826], [1.551, 0.892, 5.671], [-1.554, 4.48, 1.239], [-1.586, 4.5, 3.129], [-0.002, 3.581, 3.753], [-0.0, 3.582, 0.651], [-1.557, 4.478, 6.286], [-1.554, 4.439, 8.193], [-0.008, 3.58, 8.83], [-0.033, 3.565, 5.703], [3.102, 1.789, 1.245], [3.1, 1.789, 3.151], [4.653, 0.898, 3.751], [4.651, 0.896, 0.64], [3.102, 1.794, 6.264], [3.101, 1.833, 8.161], [4.65, 0.906, 8.836], [4.654, 0.932, 5.652], [1.554, 4.48, 1.24], [1.586, 4.498, 3.135], [3.105, 3.58, 3.747], [3.102, 3.58, 0.643], [1.558, 4.477, 6.297], [1.553, 4.44, 8.256], [3.108, 3.578, 8.832], [3.137, 3.565, 5.643], [0.0, 1.795, 11.362], [0.0, 1.754, 13.253], [1.551, 0.895, 13.868], [1.553, 0.898, 10.789], [-1.554, 4.473, 11.351], [-1.586, 4.494, 13.246], [0.001, 3.583, 13.883], [-0.003, 3.58, 10.741], [3.102, 1.797, 11.372], [3.102, 1.794, 13.275], [4.652, 0.894, 13.866], [4.65, 0.9, 10.795], [1.553, 4.472, 11.344], [1.586, 4.494, 13.243], [3.101, 3.582, 13.873], [3.105, 3.576, 10.736], [0.0, 1.781, 16.383], [0.001, 1.785, 18.278], [1.552, 0.894, 18.881], [1.55, 0.894, 15.768], [0.004, 1.793, 21.38], [0.035, 1.812, 23.279], [1.551, 0.895, 23.904], [1.552, 0.893, 20.784], [-1.558, 4.482, 16.384], [-1.555, 4.481, 18.275], [-0.004, 3.58, 18.865], [0.0, 3.582, 15.835], [-1.55, 4.477, 21.39], [-1.551, 4.477, 23.301], [-0.007, 3.578, 23.917], [-0.037, 3.563, 20.759], [3.101, 1.789, 16.37], [3.1, 1.789, 18.271], [4.652, 0.899, 18.877], [4.653, 0.893, 15.771], [3.098, 1.792, 21.384], [3.067, 1.812, 23.281], [4.654, 0.904, 23.921], [4.652, 0.935, 20.773], [1.557, 4.482, 16.389], [1.554, 4.479, 18.287], [3.106, 3.579, 18.872], [3.101, 3.583, 15.773], [1.55, 4.473, 21.39], [1.551, 4.438, 23.342], [3.11, 3.579, 23.917], [3.139, 3.562, 20.764], [0.007, 1.794, 26.428], [0.003, 1.792, 28.323], [1.552, 0.895, 28.916], [1.55, 0.896, 25.809], [-1.551, 4.478, 26.417], [-1.551, 4.478, 28.315], [-0.0, 3.582, 28.92], [-0.003, 3.579, 25.817], [3.095, 1.794, 26.426], [3.098, 1.792, 28.319], [4.652, 0.895, 28.908], [4.653, 0.898, 25.876], [1.551, 4.47, 26.422], [1.55, 4.473, 28.319], [3.102, 3.581, 28.916], [3.105, 3.58, 25.816]]}, "run_times": ["r²SCAN+rVV10 relaxation of a strained layer in VASP, 2 runs (32 atoms): 736 to 926 s each on 16 vCPUs (AMD EPYC).", "r²SCAN and HSE06 levels of a strained layer in VASP, 2 runs (32 atoms): 827 to 957 s each on 16 vCPUs (Intel Xeon).", "r²SCAN levels of a strained layer, without and with spin–orbit coupling, in VASP, 2 runs (32 atoms): 411 to 460 s each on 16 vCPUs (Intel Xeon).", "r²SCAN relaxation of the superlattice in VASP, 2 runs (96 atoms): 639 to 686 s each on 60 vCPUs (AMD EPYC, Intel Xeon)."]}